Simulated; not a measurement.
{"material": "amorphous Zr₆₅Ti₂₂Ta₁₃ oxide", "nominal_atomic_percent": {"O": 67.37, "Ta": 4.24, "Ti": 7.18, "Zr": 21.21}, "how_its_cells_were_made": "The learned potential PET-MAD-S 1.6 cooled 6 melts of about 98 atoms (starting temperature 3300 to 4000 K) at 72 to 88 K/ps, with its pressure corrected to DFT's, to 45% of their starting temperature, and then to 300 K in a few ps. VASP, in r²SCAN+rVV10 without spin, then relaxed each glass's atoms and volume at 0 K. Springs kept the hot anions from pairing. So fast a quench leaves more disorder than a real glass has, and the composition may really crystallise or unmix.", "cell": "Number 5 of 6. One cell's values scatter about the glass's.", "atoms_in_the_cell": {"O": 68, "Ta": 4, "Ti": 8, "Zr": 21}, "structure": {"method": "A learned potential's quench, last relaxed in r²SCAN+rVV10 by our DFT code.", "cubic_cell_side_angstrom": 10.671, "positions_angstrom": {"O": [[0.96, 7.39, 2.76], [4.08, 0.83, 7.28], [8.76, 3.37, 1.75], [8.35, 4.21, 4.4], [9.49, 9.46, 10.18], [6.19, 2.4, 1.39], [5.13, 7.73, 1.02], [4.7, 8.72, 3.71], [0.06, 4.0, 0.11], [8.89, 8.4, 2.18], [2.58, 9.37, 6.56], [4.28, 0.54, 0.78], [7.32, 2.44, 7.67], [6.29, 4.31, 2.96], [2.98, 6.32, 1.66], [5.33, 6.27, 4.66], [5.62, 2.89, 5.16], [2.18, 6.57, 6.96], [7.72, 9.49, 4.5], [7.47, 8.03, 6.78], [5.28, 9.37, 8.58], [7.52, 6.07, 0.86], [5.67, 10.09, 5.93], [10.35, 8.97, 4.38], [1.35, 4.11, 2.61], [2.69, 4.2, 5.38], [3.06, 1.69, 5.21], [2.16, 5.18, 10.12], [4.85, 0.56, 3.43], [7.46, 5.16, 6.95], [1.87, 1.25, 2.87], [0.1, 6.88, 10.58], [0.6, 10.09, 1.55], [0.23, 2.72, 8.31], [9.03, 1.29, 9.39], [10.64, 5.54, 7.83], [8.46, 6.95, 8.84], [1.14, 8.72, 8.73], [5.05, 2.85, 8.54], [5.41, 4.42, 0.02], [6.3, 0.86, 9.77], [10.32, 0.23, 7.36], [0.55, 1.58, 10.61], [0.58, 2.84, 4.89], [10.14, 8.23, 6.82], [9.75, 5.85, 2.26], [9.51, 3.43, 6.49], [2.18, 9.46, 4.17], [5.83, 6.4, 9.04], [4.74, 7.65, 6.63], [8.78, 0.91, 1.02], [3.28, 7.49, 9.4], [9.97, 0.79, 3.53], [4.91, 4.78, 6.81], [2.4, 3.58, 7.92], [7.49, 1.55, 3.54], [2.87, 2.55, 0.01], [8.58, 1.1, 5.9], [3.93, 3.06, 2.89], [7.77, 10.18, 8.02], [2.79, 6.99, 4.58], [10.56, 6.34, 5.15], [2.32, 0.04, 9.56], [7.98, 6.81, 4.6], [2.96, 9.25, 1.66], [7.84, 3.65, 10.06], [7.19, 8.7, 10.19], [6.87, 10.18, 1.44]], "Ta": [[5.69, 2.24, 3.3], [7.17, 4.3, 1.25], [9.59, 7.15, 3.55], [2.27, 3.01, 3.79]], "Ti": [[7.84, 10.58, 10.32], [3.88, 6.23, 6.02], [9.14, 1.94, 7.55], [0.75, 10.36, 3.26], [9.42, 2.53, 0.21], [2.75, 7.75, 2.83], [1.42, 3.28, 9.71], [6.65, 8.0, 8.58]], "Zr": [[2.25, 0.61, 0.89], [6.59, 4.76, 5.06], [6.17, 8.15, 5.1], [3.81, 10.48, 5.24], [8.83, 7.5, 0.15], [6.52, 4.33, 8.55], [3.89, 2.93, 6.71], [0.19, 10.53, 9.24], [8.33, 10.43, 2.79], [9.05, 6.47, 6.86], [4.9, 2.27, 10.54], [3.26, 9.33, 8.44], [0.98, 5.6, 1.34], [4.34, 6.32, 10.67], [6.09, 0.64, 7.73], [8.85, 9.72, 6.32], [4.99, 9.57, 1.85], [1.34, 6.74, 8.91], [1.28, 8.03, 5.57], [9.22, 2.51, 4.54], [0.8, 4.05, 6.65]]}}, "density": {"method": "The volume that VASP's r²SCAN+rVV10 gave after the learned potential's quench.", "known_error": "It was 4% from the measured density (root mean square) in 45 oxide glasses and dense films.", "g_per_cm3": 5.62}, "thermal_conductivity": {"method": "Calculated by the harmonic theory of Allen and Feldman, in r²SCAN+rVV10 without spin, by our plane-wave PAW DFT code. That relaxed the cell's atoms again at its volume, to 0.003 eV/Å, and found its force constants by perturbation theory, at 500 eV and Γ. They were interpolated to 4×4×4 wavevectors, with the long-ranged forces of the Born charges. A mode's diffusivity sums its couplings to the others by the heat flux, and we gave that sum's delta function a Gaussian's standard deviation of 1.2 meV, which is four spacings of the lower half of the modes. The modes have Bose–Einstein statistics, and the structure is frozen at every temperature. Anharmonicity, the long free paths of sound waves, any electrons' heat and a film's interfaces are left out.", "known_error": "It usually reads low, and it failed its check on films. For about 55 bulk oxide glasses at room temperature, it gave a median 0.8 of the measured value, and 0.65 to 1.1 for eight in ten. About a quarter of those were measured as diffusivities, which we multiplied by our own heat capacities. For 19 oxide and nitride films the median was 0.8 too, but that range was 0.5 to 1.6, and it predicted the changes between one laboratory's films no better than assuming none. In–Zn and In–Ga–Zn oxides read 0.45 to 0.75, and no oxide of Hf or Zr could be checked. Other temperatures are nearly unchecked, and the cold values can be much lower still, as Si₃N₄'s was at 100 K.", "at_300_k_w_per_m_k": 1.05, "along_x_y_and_z_at_300_k_w_per_m_k": [1.11, 1.02, 1.03], "by_temperature_w_per_m_k": {"100 K": 0.489, "150 K": 0.706, "200 K": 0.864, "250 K": 0.976, "300 K": 1.05, "400 K": 1.15, "500 K": 1.21, "600 K": 1.24}}, "dielectric_response": {"method": "Perturbation theory in r²SCAN+rVV10 by our DFT code, on a shifted 2×2×2 mesh, with the ions' part from the harmonic modes at Γ. One soft mode can dominate that part in a cell.", "known_error": "These weren't themselves checked against measurements. In 356 oxide cells both constants were a median 2% above those of a method in VASP, whose static constant erred by about 25% against measured oxides. That one was 1.6 to 1.8 times too high for five of nine films with much La or Zr, and only 0.4 to 0.6 of the four highest measured constants, those of Nb₂O₅, SrTa₂O₆, LaLuO₃ and a bismuth borate.", "electronic_dielectric_constant": 5.0, "static_dielectric_constant": 27.6, "mean_born_charges_e": {"O": -2.62, "Ta": 6.36, "Ti": 4.93, "Zr": 5.38}}, "run_times": ["r²SCAN+rVV10 relaxation, perturbation theory with a field and Allen–Feldman sums in our DFT code (101 atoms): 516 s on 16 vCPUs (AMD EPYC)."]}